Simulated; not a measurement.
{"property": "capture of carriers at a defect's level", "host": "Hf₀.₅Zr₀.₅O₂ in hafnia's polar orthorhombic form, with Hf and Zr in alternate (001) planes", "formula": "HfZrO4", "space_group": "Pc", "defect": "N on a site of O next to Y on a site of Hf", "symbol": "N_O–Y_Hf", "level": "(+1/0)", "lies_on": "site 1 of O's 4 kinds (1 Hf and 2 Zr at a mean 2.11 Å in the crystal)", "series": ["Capture at the levels of N_O–Y_Hf in Hf₀.₅Zr₀.₅O₂ in hafnia's polar orthorhombic form, with Hf and Zr in alternate (001) planes", "Capture at the (+1/0) level of N_O in Hf₀.₅Zr₀.₅O₂ in hafnia's polar orthorhombic form, with Hf and Zr in alternate (001) planes, alone and with a neighbouring defect", "Capture at the (+1/0) level of Y_Hf in Hf₀.₅Zr₀.₅O₂ in hafnia's polar orthorhombic form, with Hf and Zr in alternate (001) planes, alone and with a neighbouring defect"], "method": "Every value is calculated by DFT, and not measured, in our plane-wave PAW DFT code. Each is under its method's name: the screened hybrid HSE06; DD-r²SCAN, which is r²SCAN with a share of 1/ε∞ = 0.205 of unscreened exact exchange; the middle-range hybrid HISS; or plain r²SCAN, whose gap is too narrow. The cell has 144 sites, on r²SCAN's lattice, with one mean-value k-point and smooth cutoffs centred on 510 eV (HSE06 and HISS) and 540 eV (DD-r²SCAN and r²SCAN). Each charge's start came from a search of many sites, shapes and spins in r²SCAN and HSE06, on an earlier build. HSE06 relaxed those starts. To find two states that a downhill path joins, one charge's structure is then given the other charge and relaxed. Each method relaxed both states at those spins, and followed each along the line through the minima, with closed shells kept unpolarised. Lower electronic states were searched for at both minima's structures, and not at the other points. The points take a looser SCF tolerance than the default, which moved a test's energy by under 0.2 meV. Where the carrier leaves its orbital on the defect, the difference of the two curves is extended as a straight line. Levels have Kumagai and Oba's correction (Phys. Rev. B 89, 195205), and count from that method's own band edges. The ions beyond the cell are added, as a second vibration that a point charge displaces, to the relaxation energies, Huang–Rhys factors, light, barriers and cross-sections. Cross-sections follow Alkauskas, Yan and Van de Walle (Phys. Rev. B 90, 075202), on each method's anharmonic curves. All take HSE06's electron–phonon coupling with the bands within 26 meV of the edge, uncorrected for the cell's charge, and a point charge's Sommerfeld factor at HSE06's harmonic mean mass. That analysis is by our own code. There is no spin–orbit coupling, dispersion term, vibrational entropy or narrowing of the gap by vibrations.", "lab_check": {"result": "This kind missed most of the marks that were set before it was compared with measurements. Only its levels passed. The figures are HSE06's, mostly for Si, Ge and GaN, and no gate oxide or silicon nitride was checked.", "levels": "Passed in HSE06 and DD-r²SCAN, and missed in the other two. 55 of 57 were found, and missed by 0.13 eV on average (10% of the gap), and by up to 0.67. DD-r²SCAN's missed by 0.13, HISS's by 0.18 and r²SCAN's by 0.28. Differences within a host missed by 0.14 eV, which is 90% of their mean size, though those over 0.2 eV had the right sign in 93% of pairs. The only three in oxides (Ga₂O₃ and ZnO) were all about 0.4 eV too shallow (34 to 71% of their depth). HSE06's gaps of GaN and AlN are 8% too narrow, and the other hybrids' 5 to 16% too wide. Oxides' gaps may be further off.", "relaxation_energies": "Missed. 20 were too large by 0.17 eV on average (53% of the measured mean), as an offset and not a factor, and the other hybrids' were larger still. In GaN about 0.07 eV of that comes from how the measured ones are defined. Changes within a host were good to 28%, and those over 0.1 eV had the right sign in 96% of pairs. Ten phonon energies were 37% too low, largely as they leave out the ions beyond the cell.", "light": "Missed. All 16 energies were too low, by 0.45 eV on average (17%; DD-r²SCAN's missed by 12% and HISS's by 11%) and by up to 1.3 in ZnO, though changes over 0.2 eV within a host all had the right sign. Ten widths in GaN were within 11% on average, but their order was unreliable.", "cross_sections": "Missed badly. 30 of 44 got a value. The 16 that release under three times their relaxation energy were off by a median factor of 10, and by up to 10⁵. The other 14 were off by a median factor of about 6,000, and by up to 10¹⁰ or more, nearly all too low, as were all 7 at attractive centres.", "barriers": "Missed. The cross-sections' own had a value for only 11, which missed by 0.02 eV on average, or as much as their size. Of the 16 classical barriers on the curves, 8 were under 0.1 eV, and the rest were 0.12 to 2.3 eV. So a high barrier or a small cross-section here doesn't show that the real capture is slow."}, "known_error": "A random sample, of 69 levels of 25 defects, was repeated in HSE06 in a cell about twice as large, at one k-point. In gaps over 2 eV the levels moved by 0.3% of the gap on average, the relaxation energies by 1.5% of their mean and the barriers by 5% of theirs. In narrower gaps those were 1.3%, 7% and 27%, the last mostly in a few cases. Cross-sections typically moved under twofold, but at worst by over 10⁵ (in Ge). By the later, fuller set of those repeats, about one in nine distances between the minima, and one in seven Huang–Rhys factors, moved by 10% or more. Searching 26 crossings in all coordinates changed their barriers by about 20% of their mean, and lowered 5 by over 0.1 eV. In a small cell, VASP's HSE06 repeated 172 sums of the two relaxation energies to 0.3% of their mean in the wider gaps, and to 0.5% in the narrower. In one more it ended in another electronic state, and was 55% higher. A barrier that rests on an extended curve is rough. Searching 61 defects again, with three times the random moves, found a lower state at 7 of their 183 stable charges (4%).", "definitions": "Q is the mass-weighted distance along the straight line from the higher charge's minimum (x = 0) to the lower's (x = 1). A charge's relaxation energy is its energy at the other's structure above its own minimum. Its phonon energy is from the cell's curvature along Q about that minimum, and its Huang–Rhys factor counts the phonons in its relaxation. A barrier on the curves is the least classical energy at which the two states meet, with the carrier at its band's edge. Tunnelling or a crossing off the line can make a real activation energy far lower, and a repulsive centre's field adds to it. Marcus's is (released − λ)²/4λ, for the mean relaxation energy λ, where the two are within twofold. A capture is inverted if it releases more than the final charge's relaxation energy. Light's energies are vertical ones, between the level and that band's edge. They're given where they lie in the gap and both charges keep the carrier on the defect, and don't show that it glows. A width is at half height, for a Gaussian. It takes one vibration along the line for all those in the cell, and so is narrower than they would give wherever soft and stiff ones both take part. A cross-section is for direct capture by many phonons alone, into one final structure, and is the coefficient over √(3kT/m), with the density-of-states mass. It leaves out capture through excited or hydrogen-like states, other vibrations, Auger capture and light, so a real one can be far larger. The carrier is taken to be in its band, though many oxides trap holes by themselves. A host's atom between the sites, with an empty site beside it, has sometimes just swung aside by about 1 Å, with its bonds whole. A small v is a vacancy.", "notes_with_values_in_HSE06_unless_they_name_another_method": ["In this host HSE06 traps a hole with no defect, about 0.35 eV from its band's edge. So a defect binds one only by as much as its level is deeper than that.", "Some of these results are doubtful; see the notes after them."], "band_gap_eV": {"HSE06": 5.62, "DD-r²SCAN": 6.33, "HISS": 6.49, "r²SCAN": 4.47}, "level_above_valence_band_eV": {"HSE06": 1.96, "DD-r²SCAN": 2.34, "HISS": 2.56, "r²SCAN": 1.17}, "distance_between_the_minima_u½Å": {"HSE06": 2.38, "DD-r²SCAN": 2.37, "HISS": 2.36, "r²SCAN": 2.32}, "longest_move_of_an_atom_Å": {"HSE06": 0.13, "DD-r²SCAN": 0.13, "HISS": 0.13, "r²SCAN": 0.13}, "part_of_each_relaxation_energy_from_ions_beyond_the_cell_eV": 0.29, "states": [{"charge": 1, "net_spin_μB": 1, "structure_in_HSE06": "One N lies 0.63 Å from a 3-fold site of O, with 1 O at 1.35 Å, 2 Zr at 2.17 to 2.24 Å and 1 Y at 2.59 Å. One Y lies on a 7-fold site of Hf, with 7 O at 2.16 to 3.04 Å and 1 N at 2.59 Å. Those two atoms are 2.59 Å apart. Of the host's other atoms, these have drawn apart: Zr–O from 2.16 to 3.07 Å.", "relaxation_energy_eV": {"HSE06": 1.28, "DD-r²SCAN": 1.31, "HISS": 1.38, "r²SCAN": 1.13}, "phonon_energy_meV": {"HSE06": 40, "DD-r²SCAN": 40, "HISS": 42, "r²SCAN": 39}, "Huang_Rhys_factor": {"HSE06": 28.0, "DD-r²SCAN": 29.0, "HISS": 30.0, "r²SCAN": 25.0}}, {"charge": 0, "net_spin_μB": 0, "structure_in_HSE06": "One N lies 0.58 Å from a 3-fold site of O, with 1 O at 1.50 Å, 2 Zr at 2.14 to 2.15 Å, 1 Y at 2.40 Å and 1 Hf at 2.84 Å. One Y lies on a 7-fold site of Hf, with 7 O at 2.17 to 3.01 Å and 1 N at 2.40 Å. Those two atoms are 2.40 Å apart. Of the host's other atoms, these have drawn apart: Zr–O from 2.16 to 2.93 Å.", "relaxation_energy_eV": {"HSE06": 1.27, "DD-r²SCAN": 1.3, "HISS": 1.36, "r²SCAN": 1.19}, "phonon_energy_meV": {"HSE06": 38, "DD-r²SCAN": 39, "HISS": 40, "r²SCAN": 37}, "Huang_Rhys_factor": {"HSE06": 29.0, "DD-r²SCAN": 30.0, "HISS": 30.0, "r²SCAN": 28.0}}], "electron_capture": {"reaction": "N_O–Y_Hf(+1) + e⁻ → N_O–Y_Hf(0)", "centre": "attractive", "energy_released_eV": {"HSE06": 3.66, "DD-r²SCAN": 3.99, "HISS": 3.93, "r²SCAN": 3.29}, "Marcus's_barrier_eV": {"HSE06": 1.11, "DD-r²SCAN": 1.38, "HISS": 1.21, "r²SCAN": 0.99}, "emitted_light_eV": {"HSE06": 2.38, "DD-r²SCAN": 2.69, "HISS": 2.58, "r²SCAN": 2.11}, "its_width_at_0_K_eV": {"HSE06": 0.58, "DD-r²SCAN": 0.59, "HISS": 0.6, "r²SCAN": 0.56}, "absorbed_light_that_frees_the_carrier_eV": {"HSE06": 4.93, "DD-r²SCAN": 5.3, "HISS": 5.31, "r²SCAN": 4.42}, "doubts_on_the_cross_section": "An attractive centre often captures much faster through its hydrogen-like states.", "direct_multiphonon_cross_section_at_300_K_cm²": {"HSE06": "under 1e-24", "DD-r²SCAN": "under 1e-24", "HISS": "under 1e-24", "r²SCAN": 6.9e-24}, "in_HSE06": {"coupling_eV_per_u½Å": 0.0089, "coupling_taken_at": "N_O–Y_Hf(0)", "Sommerfeld_factor_at_300_K": 9.2}}, "hole_capture": {"reaction": "N_O–Y_Hf(0) + h⁺ → N_O–Y_Hf(+1)", "centre": "neutral", "energy_released_eV": {"HSE06": 1.96, "DD-r²SCAN": 2.34, "HISS": 2.56, "r²SCAN": 1.17}, "barrier_rests_on_an_extended_curve_in": "DD-r²SCAN", "barrier_on_the_curves_eV": {"r²SCAN": 0.0}, "Marcus's_barrier_eV": {"HSE06": 0.09, "DD-r²SCAN": 0.2, "HISS": 0.26, "r²SCAN": 0.0}, "emitted_light_eV": {"HSE06": 0.69, "DD-r²SCAN": 1.03, "HISS": 1.18}, "its_width_at_0_K_eV": {"DD-r²SCAN": 0.58, "HISS": 0.6}, "absorbed_light_that_frees_the_carrier_eV": {"HSE06": 3.23, "DD-r²SCAN": 3.64, "HISS": 3.92, "r²SCAN": 2.36}, "doubts_on_the_cross_section": "The coupling along the line is very weak, as it is where symmetry forbids it, so other vibrations, or a band just past the edge, may carry the capture. With the coupling at N_O–Y_Hf(0) instead, HSE06 gives 3.5e-19 cm².", "direct_multiphonon_cross_section_at_300_K_cm²": {"HSE06": 2.1e-17, "DD-r²SCAN": 1.2e-18, "HISS": 4e-19, "r²SCAN": 2.5e-16}, "its_range_among_the_hybrids_in_decades": 1.7, "in_HSE06": {"coupling_eV_per_u½Å": 0.0037, "coupling_taken_at": "N_O–Y_Hf(+1)", "Sommerfeld_factor_at_300_K": 1.0, "coefficient_at_300_K_cm³_per_s": 1.6e-10, "cross_section_cm²": {"150 K": 1.7e-17, "450 K": 2.8e-17}, "its_activation_energy_near_300_K_eV": 0.02}}, "agreement_between_methods": {"the_level_lies": {"in the gap's lower half": "HSE06, DD-r²SCAN, HISS and r²SCAN"}, "the_lower_barrier_on_the_curves_is": {"the hole's": "HSE06, DD-r²SCAN, HISS and r²SCAN"}, "the_electron's_capture_is": {"inverted": "HSE06, DD-r²SCAN, HISS and r²SCAN"}, "the_hole's_capture_is": {"inverted": "HSE06, DD-r²SCAN, HISS and r²SCAN"}, "range_of_λ_among_the_hybrids_as_percent_of_its_mean": 7}, "atoms_in_HSE06": {"orbital_that_takes_the_carrier": "By Löwdin's projections at x = 0.5 and one k-point, which can make like atoms differ, it has 56% on N1 (mostly p), 18% on O1 (mostly p) and 6% on Zr2 (mostly d), and 1% on the half of the atoms that is furthest from the defect.", "bonds_and_near_distances_that_change_most_Å_from_+1_to_0": ["N1–Y1 2.587 → 2.398", "O1–N1 1.349 → 1.500", "Zr3–O1 3.073 → 2.931", "Hf1–N1 2.962 → 2.835", "Zr2–N1 2.244 → 2.135", "O10–Zr2 2.125 → 2.216"], "columns": "atom | place at x = 0, in Å from the defect's middle | move to x = 1, in Å | moments at x = 0 and 1, in μB | Bader charges likewise", "nearest_atoms": ["N1 | 0.55 0.64 0.98 | -0.05 0.01 -0.12 | 0.57 0.00 | -0.58 -1.02", "Y1 | -0.55 -0.64 -0.98 | 0.05 0.04 0.05 | 0.04 0.00 | 2.27 2.26", "O1 | 1.85 0.94 0.77 | 0.11 0.06 0.02 | 0.23 0.00 | -0.84 -0.97", "O2 | -1.44 1.16 -1.76 | -0.03 -0.03 -0.04 | 0.00 0.00 | -1.38 -1.38", "Zr1 | 1.83 -0.94 1.72 | -0.05 0.08 -0.04 | 0.01 0.00 | 2.66 2.67", "O3 | -1.93 -1.70 0.40 | 0.00 -0.01 0.00 | 0.00 0.00 | -1.39 -1.39", "Zr2 | -0.92 2.21 1.61 | 0.07 -0.08 -0.01 | 0.04 0.00 | 2.71 2.69", "O4 | 0.61 -2.08 -2.26 | 0.01 0.00 0.00 | 0.00 0.00 | -1.40 -1.40", "O5 | 1.23 0.47 -1.82 | 0.01 0.00 -0.06 | 0.01 0.00 | -1.37 -1.36", "O6 | -2.14 -1.70 -2.24 | -0.01 -0.01 0.00 | 0.00 0.00 | -1.38 -1.39", "O7 | 0.74 -2.06 0.37 | 0.00 -0.04 0.01 | 0.01 0.00 | -1.38 -1.39", "O8 | 0.72 3.15 0.26 | 0.03 0.05 0.01 | 0.00 0.00 | -1.38 -1.37", "O9 | 1.25 0.29 3.48 | 0.01 0.00 0.05 | 0.03 0.00 | -1.36 -1.38", "Hf1 | 2.04 2.15 -1.09 | -0.02 -0.04 0.05 | 0.01 0.00 | 2.76 2.76", "O10 | -2.10 3.45 2.87 | 0.01 -0.01 0.00 | 0.00 0.00 | -1.38 -1.39", "Zr3 | 4.55 2.11 1.67 | -0.02 0.00 0.00 | 0.00 0.00 | 2.71 2.71"]}, "curves_in_HSE06": {"columns": "x | Q in u½Å | the cell's energy in eV above its own minimum, of N_O–Y_Hf(+1) | of N_O–Y_Hf(0). Brackets mark a point that the curve leaves out, as one charge's electrons are changing their state there or before it, and a dash one that wasn't obtained.", "points": ["-1.52 | -3.61 | 2.597 | 6.170", "-0.74 | -1.76 | 0.606 | 2.994", "-0.37 | -0.87 | 0.146 | 1.846", "0.00 | 0.00 | 0.000 | 0.985", "0.25 | 0.59 | 0.066 | 0.553", "0.50 | 1.19 | 0.258 | 0.245", "0.75 | 1.78 | 0.569 | 0.061", "1.00 | 2.38 | 0.990 | 0.000", "1.38 | 3.28 | 1.806 | 0.139", "1.79 | 4.25 | (2.630) | 0.598", "2.21 | 5.25 | – | 1.398", "2.65 | 6.30 | – | 2.595"]}, "host_crystal": {"primitive_cell_Å": ["0.0000 5.0511 0.0000", "-0.0077 0.0000 5.0781", "5.2654 0.0000 -0.0080"], "supercell_matrix": [[-2, 1, -1], [1, -2, -1], [-1, -2, 1]], "nearest_image_Å": 12.5, "means_over_directions_in_r²SCAN": {"optical_permittivity": 4.88, "static_permittivity": 23.6, "mean_longitudinal_optical_phonon_meV": 83}, "masses_of_one_band_and_valley_in_HSE06": {"electron": {"density_of_states": 1.8, "harmonic_mean": 1.8}, "hole": {"density_of_states": 2.5, "harmonic_mean": 1.7}}}, "notes_on_the_results": {"notes_with_values_in_HSE06_unless_they_name_another_method": ["When the lowest N_O–Y_Hf(+1) was given an electron, it relaxed to a state 0.26 eV above the lowest N_O–Y_Hf(0), which lies on site 1 of O's 4 kinds (1 Hf and 2 Zr at a mean 2.11 Å in the crystal)."]}, "run_times": ["HSE06 relaxation and search for lower electronic states in our DFT code, 4 runs (144 atoms): 39 to 45 s each on one H100.", "HSE06 in our DFT code: both charges' relaxations, the points of both curves, and the searches for lower electronic states (144 atoms): 308 s on one H100.", "HSE06 relaxation of the perfect supercell, and band edges in the primitive cell, in our DFT code (144 atoms): 24 s on one H200.", "HSE06 electron–phonon couplings with the band edges in our DFT code (144 atoms): 142 s on one H100.", "DD-r²SCAN in our DFT code: both charges' relaxations, the points of both curves, and the searches for lower electronic states (144 atoms): 256 s on one H100.", "DD-r²SCAN relaxation of the perfect supercell, and band edges in the primitive cell, in our DFT code (144 atoms): 24 s on one H200.", "HISS in our DFT code: both charges' relaxations, the points of both curves, and the searches for lower electronic states (144 atoms): 293 s on one H100.", "HISS relaxation of the perfect supercell, and band edges in the primitive cell, in our DFT code (144 atoms): 34 s on one H200.", "r²SCAN in our DFT code: both charges' relaxations, the points of both curves, and the searches for lower electronic states (144 atoms): 793 s on 32 vCPUs (Intel Xeon 6975P-C).", "r²SCAN relaxation of the perfect supercell, and band edges in the primitive cell, in our DFT code (144 atoms): 17 s on 32 vCPUs (AMD EPYC)."]}